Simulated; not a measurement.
{"formula": "Zr2Co3Sn2", "space_group": "R3m", "property": "relaxed structure and formation energy", "method": {"name": "r²SCAN", "program": "dft", "known_error": "On magnetic metals in our tests, it missed measured formation enthalpies by 0.08 eV per atom and volumes by 2% on average. Its competing phases and elements may have used any of our builds. Put on one zero, their energies agreed within 0.13 meV per atom in nine of ten, but about one magnetic run in fifty ended in another state."}, "notes": ["A learned potential took the relaxation's first steps, and DFT finished it. No distortion of lower symmetry was looked for, except any that an order of spins or orbitals brings, so the crystal may be unstable against one.", "The values with spin–orbit coupling rest on a further run, with no atom moved and the spins started along c. All the others leave it out.", "The hull is built from a list of measured and predicted phases of these elements, in the same method. Most of those were relaxed by a learned potential and then loosely by DFT, which in a few left the potential's cell as it was.", "In our tests the cohesive energies of 22 transition metals missed by 0.4 eV per atom on average, and a compound carries its elements' errors in proportion.", "The states at the Fermi level are averaged over about 0.1 eV.", "A label such as Zr1 counts that element's sites, in the structure's order.", "The formation energy is relative to ω-Zr (lower in r²SCAN than its usual form), ferromagnetic fcc Co (lower in r²SCAN than its usual form) and grey Sn.", "Our list of phases has no other structure of this formula, so none was compared.", "r²SCAN puts the magnetic metals Cr, Fe and Co too low in energy beside many of their compounds, so one that has been made can seem unstable, most of all where that element is among its competing phases. In our tests, the formation energies of CoSb, Co₂P, Zr₂Co, HfCo₂, FeGe, FeSi and Cr₃Si lay about 0.1 to 0.2 eV per atom above measured ones, but those of Pt's alloys with Cr or Fe (CrPt₃, FePt, FePt₃ and Fe₃Pt) lay about as far below. r²SCAN puts grey tin, the reference for Sn, about 0.1 eV per atom too far below white tin, the metal (against the real difference in Mehl et al., arXiv:2010.07168). So a metal's formation energy can be about 0.1 eV too high for each Sn atom, as our fit to measured intermetallics also finds, with a wide scatter. That changes its energy above the hull only where elemental Sn is a competing phase.", "r²SCAN can give a metal moments that are too large, or that the real one lacks, and can choose the wrong order."], "caution": "Some of these results are doubtful; see the notes after them.", "structure": {"cell": {"a": 4.381, "c": 21.365}, "sites": [["Zr", "3a", 0, 0, 0], ["Zr", "3a", 0, 0, 0.4923], ["Co", "3a", 0, 0, 0.1237], ["Co", "3a", 0, 0, 0.619], ["Co", "3a", 0, 0, 0.8722], ["Sn", "3a", 0, 0, 0.2494], ["Sn", "3a", 0, 0, 0.7445]], "relaxed_in": "r²SCAN", "before_relaxation": {"source": "a calculated one from the Open Quantum Materials Database", "space_group": "R3m", "cell": {"a": 4.397, "c": 21.473}, "sites": [["Zr", "3a", 0, 0, 0], ["Zr", "3a", 0, 0, 0.4926], ["Co", "3a", 0, 0, 0.1239], ["Co", "3a", 0, 0, 0.6189], ["Co", "3a", 0, 0, 0.8726], ["Sn", "3a", 0, 0, 0.2496], ["Sn", "3a", 0, 0, 0.7444]]}}, "values": {"formation_energy_eV_per_atom": -0.408, "energy_above_hull_meV_per_atom": 16, "cohesive_energy_eV_per_atom": 4.99, "band_gap_eV": 0.0, "states_at_fermi_level_per_eV_per_atom": 0.62, "unenhanced_sommerfeld_coefficient_mJ_per_K2_per_mol_of_atoms": 1.47, "density_g_per_cm3": 8.37, "volume_Å3_per_atom": 16.91, "magnetic_order": "antiferromagnetic", "kind_of_order_is_decided_in_this_method": true, "net_moment_μB_per_formula_unit": 0.0, "formation_energy_with_spin_orbit_eV_per_atom": -0.408, "band_gap_with_spin_orbit_eV": 0.0, "states_at_fermi_level_with_spin_orbit_per_eV_per_atom": 0.62, "dimensions_of_bonding": 3, "is_polar": true, "nearest_neighbours_Å": {"Zr–Co": 2.64, "Co–Sn": 2.65}, "neighbours": {"Zr1": "5 Co (1 at 2.64 and 4 at 2.73 Å) and 6 Sn (3 at 3.03 and 3 at 3.10 Å)", "Zr2": "7 Co (3 at 2.64, 1 at 2.71 and 3 at 2.72 Å) and 6 Sn (3 at 3.07 and 3 at 3.18 Å)", "Co1": "4 Zr at 2.64 Å, 4 Sn (1 at 2.68 and 3 at 2.71 Å) and 3 Co at 3.07 Å", "Co2": "4 Sn (3 at 2.65 and 1 at 2.68 Å), 4 Zr (1 at 2.71 and 3 at 2.73 Å) and 3 Co at 3.05 Å", "Co3": "4 Sn (3 at 2.70 and 1 at 2.73 Å), 4 Zr (3 at 2.72 and 1 at 2.73 Å) and 6 Co (3 at 3.05 and 3 at 3.07 Å)", "Sn1": "7 Co (3 at 2.65, 1 at 2.68 and 3 at 2.70 Å) and 6 Zr (3 at 3.10 and 3 at 3.18 Å)", "Sn2": "5 Co (1 at 2.68, 3 at 2.71 and 1 at 2.73 Å) and 6 Zr (3 at 3.03 and 3 at 3.07 Å)"}, "lowest_mixture_of_other_formulas": [{"formula": "Co2ZrSn", "space_group": "Fm-3m", "share_of_atoms": 0.857, "formation_energy_eV_per_atom": -0.396, "structure_is_from": "the Materials Project"}, {"formula": "Zr5Sn4", "space_group": "P6_3/mcm", "share_of_atoms": 0.107, "formation_energy_eV_per_atom": -0.65, "structure_is_from": "the Materials Project"}, {"formula": "ZrSn2", "space_group": "Fddd", "share_of_atoms": 0.036, "formation_energy_eV_per_atom": -0.434, "structure_is_from": "the Materials Project"}], "energy_above_that_mixture_meV_per_atom": 16}, "notes_on_the_results": {"notes": ["The relaxed crystal is itself among the listed phases, one built by analogy with a form of Ti₂Co₃Sn₂.", "In its magnetic order, a distortion strains the crystal by up to 0.6% and shifts atoms by up to 0.03 Å, which is averaged out in the structure that is given."]}, "run_times": {"relaxation_and_ground_state": ["The learned potential PET-OMat, first guess at the structure, which DFT may not use (7 atoms): 10 s on 4 vCPUs (AMD EPYC).", "r²SCAN single point (7 atoms, 108 k-points, spin-polarised): 2.8 min on 4 vCPUs (AMD EPYC).", "r²SCAN relaxation, 5 runs (spin-polarised): from 19 s (7 atoms, 392 k-points, 5 steps) to 58 s (14 atoms, 168 k-points, 6 steps) on 16 vCPUs (AMD EPYC), summing to 2.9 min.", "r²SCAN single point, 10 runs: from 10 s (7 atoms, 392 k-points, light settings) to 48 s (7 atoms, 864 k-points, spin-polarised) on 4 vCPUs (AMD EPYC), summing to 5.2 min.", "r²SCAN single point, 12 runs (14 atoms, spin-polarised): from 20 s (196 k-points, light settings) to 55 s (432 k-points) on 16 vCPUs (AMD EPYC), summing to 6.8 min.", "r²SCAN single point with band energies (14 atoms, 432 k-points, bands at 265 k-points, spin-polarised): 94 s on 16 vCPUs (AMD EPYC).", "r²SCAN single point with density of states (14 atoms, 80 k-points, 640-point k-mesh for the density of states, spin-polarised): 45 s on 16 vCPUs (AMD EPYC).", "r²SCAN+SOC single point with density of states (14 atoms, 80 k-points, 640-point k-mesh for the density of states): 1.7 min on 16 vCPUs (AMD EPYC).", "Together these used 4.2 vCPU-hours."]}}